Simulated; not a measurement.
{"formula": "NbV2Sb", "space_group": "P4_2/mmc", "property": "magnetic ordering temperature, exchange couplings and magnons", "method": {"name": "r²SCAN linear response, with a classical Monte Carlo", "program": "The DFT code and UppASD 6.0.2"}, "notes": ["The spins are turned slightly, with all the electrons free to relax, and the energy is mapped on E = −Σ J e·e over pairs of unit vectors, so a positive J favours parallel spins.", "The Curie–Weiss temperature is much rougher than an ordering temperature, and can have the wrong sign where couplings compete.", "A coupling's neighbours are the number of such pairs that an atom of its first site has, on average.", "The values leave out spin–orbit coupling."], "caution": "Some of these results are doubtful; see the notes after them.", "structure": {"cell": {"a": 5.032, "c": 5.135}, "sites": [["Nb", "2e", 0, 0, 0.25], ["V", "4k", 0.2461, 0.5, 0.5], ["Sb", "2c", 0, 0.5, 0]], "relaxed_in": "r²SCAN", "starting_structure": "a calculated one from the Open Quantum Materials Database"}, "values": {"neel_temperature_K": null, "mean_field_temperature_K": null, "curie_weiss_temperature_K": -791, "model_keeps_the_order": null, "magnon_bandwidth_meV": null, "mean_spins_with_what_they_induce_μB": {"V": 0.43}, "chief_couplings": [{"pair": "V–V", "distance_Å": 2.48, "neighbours": 1, "spins": "opposed", "J_meV": -40.3}, {"pair": "V–V", "distance_Å": 2.55, "neighbours": 1, "spins": "opposed", "J_meV": -32.1}, {"pair": "V–V", "distance_Å": 3.14, "neighbours": 4, "spins": "half opposed", "J_meV": -14.6}, {"pair": "V–V", "distance_Å": 4.72, "neighbours": 8, "spins": "half opposed", "J_meV": -3.7}, {"pair": "V–V", "distance_Å": 5.03, "neighbours": 2, "spins": "parallel", "J_meV": 3.5}, {"pair": "V–V", "distance_Å": 5.03, "neighbours": 2, "spins": "parallel", "J_meV": -1.9}, {"pair": "V–V", "distance_Å": 6.93, "neighbours": 8, "spins": "half opposed", "J_meV": -0.6}, {"pair": "V–V", "distance_Å": 7.51, "neighbours": 1, "spins": "opposed", "J_meV": -2.5}]}, "ground_state": {"method": "r²SCAN", "program": "dft", "energy_above_hull_meV_per_atom": 72, "magnetic_order": "antiferromagnetic", "kind_of_order_is_decided_in_this_method": false}, "notes_on_the_results": {"notes": ["The state that began with all its spins parallel has lost its moments, and lies 3.4 meV per spin above this order in r²SCAN, which is far less than parallel spins do in the model. So its spins don't follow the model, and none of these values can be relied on.", "In this calculation it is a metal.", "All of one atom's couplings add up to: V +88.4 meV. In such a sum each counts as positive where it favours this order. The model fades them out between 12 and 24 Å, and each sum is of the faded ones, though the chief couplings are given whole. In the model, parallel spins lie 147 meV per spin above this order, with the structure held.", "Cooled in UppASD, the model ends in a collinear state that may be only another domain of the calculated order, 0.15 meV per spin below this order. That gain is 0.3% of the cooled state's energy. In that state the V–V pairs at 3.14 Å that are opposed in this order have a mean cosine of 0.00, and the V–V pairs at 3.14 Å that are parallel in this order have a mean cosine of 0.00.", "In a classical Monte Carlo (UppASD) the cooled state orders at 119 K, against 346 K in mean field. Since that state may not be the calculated order, neither of its temperatures is given as a value. Moments this small change their size as they turn, which the model leaves out, so the temperatures may be wrong by a factor of two or more.", "The response is on a k-mesh of 686 points, with a smearing of 0.1 eV.", "A metal's distant couplings converge slowly. In our test on 142 metals of up to 16 atoms, by the force theorem, a k-mesh 1.5 times as fine, with the couplings faded out by 36 Å, changed the mean-field temperature by a median 1%. It changed those stiffnesses and magnon speeds that we would give as values by a median 3%, and one in ten by over 14%, and it reversed the order's stability against small turns in 9 of the metals.", "The remaining notes are on the crystal's structure and ground state.", "The magnetic order is undecided, since the lowest states are too close to rank with confidence. DFT often gives a metal weak moments that the real one lacks, so this one's may not be real."]}, "run_times": {"this_property": ["r²SCAN single point (8 atoms, 108 k-points, spin-polarised, light settings): 14 s on 4 vCPUs (Intel Xeon).", "r²SCAN single point with exchange couplings (8 atoms, 686 k-points, spin-polarised): 20 min on 8 vCPUs (Intel Xeon).", "UppASD, classical Heisenberg Monte Carlo temperature scan with the model's ground state (4 spins and 3,596 couplings per cell, supercells of some thousands of spins): 9.4 min on 4 vCPUs (AMD EPYC).", "Together these used 3.3 vCPU-hours."]}}